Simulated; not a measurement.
{"formula": "K2PbUO6", "space_group": "Fm-3m", "property": "band gap", "method": {"name": "HSE06, without phonons or spin–orbit coupling, but for the values that name the coupling", "program": "dft", "known_error": "In our three tests on gaps that end in an empty f level, HSE06 without spin–orbit coupling lay 0 to 1.1 eV above the measured optical gap."}, "notes": ["The change that spin–orbit coupling makes to the gap is from HSE06 made self-consistent with it."], "values": {"band_gap_eV": 3.12, "gap_type": "direct", "valence_top_at": "L", "conduction_bottom_at": "L", "least_direct_gap_eV": 3.12, "band_gap_with_spin_orbit_eV": 2.8, "least_direct_gap_with_spin_orbit_eV": 2.8}, "structure": {"cell": {"a": 8.482}, "sites": [["K", "8c", 0.25, 0.25, 0.25], ["Pb", "4a", 0, 0, 0], ["U", "4b", 0.5, 0.5, 0.5], ["O", "24e", 0.2561, 0, 0]], "relaxed_in": "r²SCAN", "starting_structure": "a calculated one from the Alexandria database"}, "ground_state": {"method": "r²SCAN", "program": "dft", "energy_above_hull_meV_per_atom": 0, "band_gap_eV": 2.23, "band_gap_with_spin_orbit_eV": 1.84, "magnetic_order": "none"}, "run_times": {"this_property": ["HSE06 single point (10 atoms, 4×4×4 k-mesh): 19 s on 16 vCPUs (AMD EPYC).", "HSE06 single point with band energies (10 atoms, 3×3×3 k-mesh, bands at 2 k-points): 18 s on 16 vCPUs (AMD EPYC).", "HSE06+SOC single point with band energies (10 atoms, 3×3×3 k-mesh, bands at 2 k-points): 49 s on 16 vCPUs (AMD EPYC).", "Together these used 23 vCPU-minutes."]}}